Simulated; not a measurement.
{"formula": "Co4Ni7Rh", "space_group": "P-1", "property": "electric field gradients and quadrupole couplings", "method": {"name": "r²SCAN", "program": "our DFT code", "known_error": "In our tests on 74 crystals, none a known magnet or with a U, 83 quadrupole couplings lay typically 10% from the measured ones, but small ones can be far off, and in four salts with nearly degenerate d orbitals Fe's Mössbauer splittings were mostly 1.6 to 3 times too large."}, "notes": ["The gradients are for atoms at rest. Vzz is the tensor's principal value of largest size. A coupling is the size of eQVzz/h, for the isotope's tabulated quadrupole moment Q (Stone, IAEA, INDC(NDS)-0833, 2021). A site's number counts its element's sites in the structure's order.", "The gradient at Ni1, Ni2, Ni3 and Ni4 is less sure than the known error says. In our repeats of gradients over 0.3 × 10²¹ V/m² that passed our other checks, our DFT code's and VASP's sizes differed by over a quarter at 17 of 48 sites of Ni and 12 of 44 of Ir, against 4% of all others.", "The gradients are those of the magnetic state, whose order, uneven filling of the orbitals or slight distortion can give a site a gradient or an asymmetry that the structure's symmetry forbids. Where it makes a site's atoms differ, the largest is given. An NQR line leaves out the hyperfine field of that order, which would split it.", "The remaining notes are on the crystal's structure and ground state.", "r²SCAN puts the magnetic metals Cr, Fe and Co too low in energy beside many of their compounds, so one that has been made can seem unstable, most of all where that element is among its competing phases.", "r²SCAN can give a metal moments that are too large, or that the real one lacks, and can choose the wrong order."], "caution": "Some of these results are doubtful; see the notes after them.", "structure": {"cell": {"a": 4.266, "b": 5.043, "c": 6.512, "alpha": 79.05, "beta": 72.68, "gamma": 89.78}, "sites": [["Co", "2i", 0.0037, 0.6681, 0.3391], ["Co", "2i", 0.4994, 0.0841, 0.6632], ["Ni", "1a", 0, 0, 0], ["Ni", "2i", 0.0006, 0.838, 0.6639], ["Ni", "2i", 0.4984, 0.4157, 0.337], ["Ni", "2i", 0.4991, 0.7571, 0.9994], ["Rh", "1c", 0, 0.5, 0]], "relaxed_in": "r²SCAN", "starting_structure": "a calculated one from the Alexandria database"}, "values": {"sites": {"Co1": {"Vzz_1e21_V_per_m2": 1.75, "asymmetry": 0.55, "Vzz_axis": "at 40° to its shortest bond (to Co)", "isotope": "59Co", "quadrupole_coupling_size_MHz": 17.8, "highest_NQR_line_MHz": 3.7}, "Co2": {"Vzz_1e21_V_per_m2": 2.18, "asymmetry": 0.31, "Vzz_axis": "at 46° to its shortest bond (to Co)", "isotope": "59Co", "quadrupole_coupling_size_MHz": 22.1, "highest_NQR_line_MHz": 4.7}, "Ni1": {"Vzz_1e21_V_per_m2": -1.25, "asymmetry": 0.75, "isotope": "61Ni", "quadrupole_coupling_size_MHz": 4.9, "highest_NQR_line_MHz": 2.67}, "Ni2": {"Vzz_1e21_V_per_m2": -0.94, "asymmetry": 0.1, "isotope": "61Ni", "quadrupole_coupling_size_MHz": 3.7, "highest_NQR_line_MHz": 1.85}, "Ni3": {"Vzz_1e21_V_per_m2": 1.23, "asymmetry": 0.34, "isotope": "61Ni", "quadrupole_coupling_size_MHz": 4.82, "highest_NQR_line_MHz": 2.46}, "Ni4": {"Vzz_1e21_V_per_m2": -1.17, "asymmetry": 0.99, "isotope": "61Ni", "quadrupole_coupling_size_MHz": 4.57, "highest_NQR_line_MHz": 2.63}, "Rh": {"Vzz_1e21_V_per_m2": -1.12, "asymmetry": 0.41}}}, "ground_state": {"method": "r²SCAN", "program": "our DFT code", "energy_above_hull_meV_per_atom": 18, "magnetic_order": "ferromagnetic"}, "notes_on_the_results": {"notes": ["By Löwdin's projections, Co1's d orbitals hold 7.71 electrons, and dxy + dx²−y² − (dxz + dyz)/2 − dz² is +0.06, with z along the axis of Vzz; Co2's d orbitals hold 7.71 electrons, and dxy + dx²−y² − (dxz + dyz)/2 − dz² is +0.08, with z along the axis of Vzz. These counts move charge from anions to cations, so they compare only between sites with like neighbours, and to about 0.03 electron. A positive imbalance makes Vzz more positive, but uneven p orbitals, which aren't counted, often outweigh it.", "At Ni1, Ni2, Ni3, Ni4 and Rh, a coarser mesh of k-points may change the gradient by up to a quarter, or by 0.04 × 10²¹ V/m² where it is small.", "Where the asymmetry is near 1, Vzz's sign and axis say little.", "The remaining notes are on the crystal's structure and ground state.", "The ground state leaves out spin–orbit coupling, which is strong on Rh, and can change or remove the moments, and with them the order and any gap."]}, "run_times": {"this_property": ["Our DFT code, r²SCAN single point with electric field gradients, 2 runs (12 atoms, spin-polarised): 1.9 min (700 k-points) and 11 min (1,512 k-points) on 16 vCPUs.", "Our DFT code, r²SCAN single point (12 atoms, 700 k-points, spin-polarised): 4.9 min on 16 vCPUs (Intel Xeon).", "Together these used 4.7 vCPU-hours."]}}